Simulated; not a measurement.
{"formula": "YMnRu", "space_group": "Imma", "property": "plasma frequency and Fermi velocity", "method": {"name": "r²SCAN", "program": "The DFT code and BoltzTraP2 26.3.1", "known_error": "In our tests on 28 metals, its plasma frequencies missed the measured ones by 13% in the median and were mostly too high, most of all in the magnets Fe and FeSn, at 1.7 and 2.6 times the measured."}, "notes": ["BoltzTraP2 interpolated the bands from 4069 irreducible k-points. The sums over the Fermi surface are at 300 K, without spin–orbit coupling. The plasma frequency is Drude's, unscreened. All electrons are taken to have one mean free path λ, which isn't calculated. Correlations that make electrons heavier are left out.", "These are the figures of the magnetic order that is given, and can change much with that order.", "The remaining notes are on the crystal's structure and ground state.", "r²SCAN can give a metal moments that are too large, or that the real one lacks, and can choose the wrong order.", "r²SCAN's large moments on Mn made several metals' volumes over 5% too large in our tests."], "values": {"plasma_frequency_eV": 3.59, "rms_fermi_velocity_1e5_m_per_s": 3.55, "resistivity_times_mean_free_path_1e-16_ohm_m2": 14.8, "lowest_plasma_frequency_eV": 2.84, "highest_plasma_frequency_eV": 4.42, "resistivity_times_mean_free_path_along_best_axis_1e-16_ohm_m2": 10.1, "resistivity_times_mean_free_path_along_worst_axis_1e-16_ohm_m2": 22.2}, "structure": {"cell": {"a": 5.454, "b": 5.183, "c": 7.67}, "sites": [["Y", "4e", 0, 0.25, 0.624], ["Mn", "4a", 0, 0, 0], ["Ru", "4c", 0.25, 0.25, 0.25]], "relaxed_in": "r²SCAN", "starting_structure": "a calculated one from the Alexandria database"}, "ground_state": {"method": "r²SCAN", "program": "dft", "energy_above_hull_meV_per_atom": 0, "magnetic_order": "antiferromagnetic"}, "notes_on_the_results": {"notes": ["The plasma frequency is 4.42 eV along a, 3.31 along b and 2.84 along c, with a root mean square of 3.59. On their own k-mesh, these sums have 0.71 states per eV and atom at the Fermi level.", "The resistivity times λ is 10.1 × 10⁻¹⁶ Ω m² along a, 16.9 along b and 22.2 along c, with a harmonic mean of 14.8."]}, "run_times": {"this_property": ["r²SCAN single point with band energies, 12 runs (6 atoms, 10×10×10 k-mesh, spin-polarised): from 19 s (bands at 205 k-points) to 32 s (bands at 320 k-points) on 16 vCPUs, summing to 5.0 min.", "BoltzTraP2, band interpolation and Boltzmann transport, 3 runs (6 atoms, 16 bands): from 9 s (205 irreducible k-points) to 14 s (1,357 irreducible k-points) on 4 vCPUs (AMD EPYC), summing to 32 s.", "BoltzTraP2, band interpolation and Boltzmann transport (6 atoms, 16 bands, 4,069 irreducible k-points): 43 s on 32 vCPUs (AMD EPYC).", "Together these used 1.8 vCPU-hours."]}}